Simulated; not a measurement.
{"formula": "CrNi15Al4", "space_group": "P4/mmm", "property": "magnetic ground state among collinear orders", "method": {"name": "r²SCAN", "program": "dft", "known_error": "On metals of V to Ni other than oxides and halides in our tests, it told rightly whether a magnet has a net moment or is an antiferromagnet in 82 of 96, made strong magnets' net moments 14% too large on average, and gave moments to 13 of 22 that have no magnetic order. Its competing phases and elements may have used any of our builds. Put on one zero, their energies agreed within 0.13 meV per atom in nine of ten, but about one magnetic run in fifty ended in another state."}, "notes": ["The moments are spins alone, and a site's is that within a sphere whose radius is about 0.4 of its atom's shortest bond.", "A label such as Ni1 counts that element's sites, in the structure's order.", "Moments that are too large can reverse the polarisation's sign, as they do in iron.", "r²SCAN puts the magnetic metals Cr, Fe and Co too low in energy beside many of their compounds, so one that has been made can seem unstable, most of all where that element is among its competing phases.", "In our tests r²SCAN made most magnetic metals' net moments too large, a few by over half. A weak moment can be several times too large, and even a large one may not be real."], "caution": "Some of these results are doubtful; see the notes after them.", "values": {"magnetic_order": "ferrimagnetic", "kind_of_order_is_decided_in_this_method": true, "net_moment_μB_per_formula_unit": 1.51, "magnetisation_T": 0.081, "site_moments_μB": {"Cr": -2.29, "Ni1": 0.09, "Ni2": 0.37, "Ni3": 0.31, "Ni4": 0.37, "Ni5": 0.26, "Ni6": 0.35, "Al2": -0.03}, "spin_polarisation_at_fermi_level_percent": -72, "list_of_orders": [{"order": "parallel spins on Cr with Ni2, Ni3, Ni4, Ni5 and Ni6 opposed", "energy_meV_per_magnetic_atom": -66}, {"order": "spins opposed in 1/4 of the Cr–Cr pairs at 3.53 Å, half at 4.99 Å and none at 17.59 Å", "energy_meV_per_magnetic_atom": -15.7}, {"order": "parallel spins", "energy_meV_per_magnetic_atom": 0}, {"order": "spins opposed in none of the Cr–Cr pairs at 3.53 Å, none at 4.99 Å and all at 17.59 Å", "energy_meV_per_magnetic_atom": 11.2}, {"order": "spins opposed in all of the Cr–Cr pairs at 3.53 Å, none at 4.99 Å and none at 17.59 Å", "energy_meV_per_magnetic_atom": 35}]}, "structure": {"cell": {"a": 3.524, "c": 17.619}, "sites": [["Cr", "1a", 0, 0, 0], ["Ni", "1c", 0.5, 0.5, 0], ["Ni", "2e", 0, 0.5, 0.5], ["Ni", "2h", 0.5, 0.5, 0.1994], ["Ni", "2h", 0.5, 0.5, 0.3995], ["Ni", "4i", 0, 0.5, 0.0992], ["Ni", "4i", 0, 0.5, 0.2998], ["Al", "2g", 0, 0, 0.2008], ["Al", "2g", 0, 0, 0.4001]], "relaxed_in": "r²SCAN", "starting_structure": "a calculated one from the Materials Project"}, "ground_state": {"method": "r²SCAN", "program": "dft", "energy_above_hull_meV_per_atom": 2}, "notes_on_the_results": {"notes": ["By their coarse meshes of k-points, the list's energies can be several meV off.", "The polarisation is averaged over about 0.1 eV, and is negative since it favours the minority spin.", "This is the lowest state found from 14 collinear starts. The list's distances and energies, per Cr, are from rougher runs with fewer k-points, on the structure relaxed from parallel spins. With the two compared states relaxed and with the full k-points, the best other state whose large spins aren't parallel (spins opposed in none of the pairs at 3.53 Å, none at 4.99 Å and all at 17.59 Å) lies 77 meV per Cr higher. The list leaves out further states, from +25 up."]}}